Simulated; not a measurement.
{"formula": "NaSmSe2", "space_group": "R-3m", "property": "point defect", "of": {"defect": "Sm on Na's site"}, "method": {"name": "r²SCAN+rVV10 supercell at one k-point, searched from several starting structures in PBEsol, corrected for its size, and set against HSE06's band edges, with the 4f electrons of Sm held in the core, as many as Sm³⁺ has", "program": "VASP 6.6.1, with our DFT code for the band edges and the permittivity, and pydefect 0.10.1 for the correction", "known_error": "This sort of defect wasn't checked systematically, but donors' levels deeper than 0.1 eV were 0.4 eV from measured ones on average, and anion vacancies' 0.6 eV; any level at which the 4f shell of Sm gains or loses an electron is missing, and so is any charge that needs one; formation energies were 0.5 eV off for Schottky and Frenkel pairs, nearly all in halides, and a like calculation of neutral oxygen vacancies was 0.8 eV off."}, "notes": ["Charges from +2 to 0 were calculated, in a supercell of 48 atoms whose images lie 11.1 Å apart. There, at one mean-value k-point, away from Γ, VASP relaxed ten defect structures with PBEsol, and then, with r²SCAN+rVV10, the best at each charge that the defect held. A relaxation stops, often at its first step in the second functional, once it is predicted to gain under 4 meV more in the first or 8 meV in the second, and that gain is counted. One that runs out of steps may have up to 50 meV left. The size correction (after Kumagai and Oba) uses a static permittivity of 9.2 to 16.2 by axis.", "The competing phases have Sm only as trivalent, so a real phase with another valence could raise the defect's least cost.", "The remaining notes are on the crystal's structure and ground state.", "Sm is calculated as trivalent, with its 4f electrons held in the core, so their moment and levels are left out. Its PAW file is pslibrary's, regenerated with an added f projector that was set by agreement with VASP.", "Sm's empty 4f level may really lie below the conduction band, and narrow the gap.", "The gap in r²SCAN+rVV10 is usually too narrow, unless a real 4f level lies inside it."], "caution": "Some of these results are doubtful; see the notes after them.", "structure": {"cell": {"a": 4.191, "c": 20.617}, "sites": [["Na", "3a", 0, 0, 0], ["Sm", "3b", 0, 0, 0.5], ["Se", "6c", 0, 0, 0.2458]], "relaxed_in": "r²SCAN+rVV10", "starting_structure": "a calculated one from the Materials Project"}, "values": {"host_band_gap_eV": 2.54, "stable_charges": [2, 1, 0], "further_charges_may_be_stable": true, "transition_levels": [{"charges": "+2/+1", "above_valence_band_eV": 2.4, "below_conduction_band_eV": 0.14, "kind": "shallow donor"}, {"charges": "+1/0", "above_valence_band_eV": 2.5, "below_conduction_band_eV": 0.04, "kind": "shallow donor"}], "formation_energy_with_fermi_level_at_valence_band_top_eV": {"+2": -4.04, "+1": -1.64, "0": 0.87}, "formation_energy_with_fermi_level_in_mid_gap_eV": -1.5, "growth_for_these_energies": {"favours_the_defect": "most", "chemical_potentials_from_elements_at_0_K_eV": {"Sm": -0.87, "Na": -0.16}, "in_equilibrium_with": ["solid NaSm₃Se₄ from Alexandria"]}, "opposite_growth": {"chemical_potentials_from_elements_at_0_K_eV": {"Sm": -5.75, "Na": -1.78}, "in_equilibrium_with": ["solid Na₂Se₂ from the Materials Project"], "adds_to_formation_energy_eV": 3.25}}, "ground_state": {"method": "r²SCAN+rVV10", "program": "our DFT code", "energy_above_hull_meV_per_atom": 0, "magnetic_order_without_4f_moments": "none"}, "notes_on_the_results": {"notes": ["Aligned by the mean electrostatic potential, HSE06's valence-band top lies 0.27 eV below r²SCAN+rVV10's, and its conduction-band bottom 0.17 eV above r²SCAN+rVV10's, whose gap is 2.10 eV with the supercell's settings. The 4f electrons of Sm are held in the core, so any band edge, level or trapping that they would bring is left out. Unless it is said below, a deep level stays put while those edges move, so its depth changes by that edge's shift.", "The level (+2/+1) is shallow: no deeper state of its electron was found by a search that began in PBEsol, and a hydrogen-like model with a calculated band mass of 0.47 free-electron masses binds it by roughly 0.14 eV. The level (+1/0) is shallow: no deeper state of its electron was found by a search that began in PBEsol, and a hydrogen-like model with a calculated band mass of 0.47 free-electron masses binds it by roughly 0.036 eV.", "At a charge of +2, it has 6 Se at 2.94 Å, where Na had 6 Se at 3.02 Å.", "No run was made at a negative charge, since the search stops where PBEsol shows no level of the defect's own for more electrons, so such a state isn't ruled out.", "With the Fermi level less than 2.02 eV above the valence-band top its energy is below zero, so it would form until it had pushed the Fermi level back.", "Only the nearest neighbours are listed, so longer bonds may be left out. HSE06 often makes so wide a gap too narrow, by a few tenths of an eV or, in the widest, by over 2 eV, so levels may lie further from one edge or both than is given, and one just inside the true gap may be missed. The edges' error also passes into the formation energies of charged states, and of those with a shallow or localised carrier.", "The remaining notes are on the crystal's structure and ground state.", "An estimate puts this formula's other structure higher. It rests on a stored DFT result in VASP's r²SCAN+rVV10, shifted by a fit to the scale of our DFT code's r²SCAN+rVV10. Only the shift depends on a structure that a learned potential relaxed."]}, "run_times": {"this_property": ["Our DFT code, r²SCAN single point, 2 runs (4 atoms): 6 s (108 k-points) and 8 s (392 k-points) on 4 vCPUs (AMD EPYC).", "Our DFT code, r²SCAN single point with band energies, 3 runs (4 atoms): from 5 s (196 k-points, bands at 4 k-points) to 9 s (108 k-points, bands at 68 k-points) on 4 vCPUs (AMD EPYC), summing to 20 s.", "Our DFT code, HSE06 single point with band energies (4 atoms, 108 k-points, bands at 1 k-point): 18 s on 16 vCPUs (AMD EPYC).", "Our DFT code, r²SCAN DFPT Γ-point phonons, permittivity and Born charges with their ground state (4 atoms, 196 k-points, 256-point k-mesh for the field's response in a reduced basis, 1,944-point k-mesh for the sum of the electric susceptibility): 4.8 min on 4 vCPUs (AMD EPYC).", "pydefect, finite-size charge corrections, 6 runs: 2 s each on 4 vCPUs (AMD EPYC), summing to 12 s.", "Its runs, timed or not, include those on the perfect crystal, and any on an element, but not those behind its hull of competing phases."]}}